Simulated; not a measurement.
{"formula": "Sr3CaCu2", "space_group": "C2/m", "property": "Bader charges", "method": {"name": "r²SCAN, with Bader's analysis of the density", "program": "our DFT code", "known_error": "In our tests on over 100 crystals, our DFT code's and VASP's mean charges of an element differed by 0.01 e in the median, and by about 0.3 e at most, in perchlorates, where our DFT code's match a calculation with all the electrons."}, "notes": ["Sites are numbered by element in the order of the structure's list, and are given only where an element's atoms differ by 0.05 e or more.", "A Bader charge is not an oxidation state: in a salt it's usually smaller, and in an alloy it also counts how the atoms share the space.", "Our own script averages the atoms' charges, and gives any maximum of the density on a bond between two like atoms of a non-metal or metalloid to those atoms."], "caution": "Some of these results are doubtful; see the notes after them.", "structure": {"cell": {"a": 18.702, "b": 4.274, "c": 13.353, "beta": 124.64}, "sites": [["Sr", "4i", 0.086, 0, 0.4376], ["Sr", "4i", 0.0856, 0, 0.947], ["Sr", "4i", 0.3368, 0, 0.2458], ["Ca", "4i", 0.3359, 0, 0.7348], ["Cu", "4i", 0.2614, 0, 0.4647], ["Cu", "4i", 0.2621, 0, 0.9675]], "relaxed_in": "r²SCAN", "starting_structure": "a calculated one from the Alexandria database"}, "values": {"mean_charges_e": null}, "ground_state": {"method": "r²SCAN", "program": "our DFT code", "energy_above_hull_meV_per_atom": 17, "magnetic_order": "ferromagnetic", "kind_of_order_is_decided_in_this_method": false}, "notes_on_the_results": {"notes": ["A run for this analysis departs from the ground state's: a moment differs by 0.29 μB. So one of the two isn't converged, or they are in different states. For that reason its figures, which follow, don't count as the crystal's values.", "Bader charges, in e, as each element's mean: Sr +0.84, Ca +0.68 and Cu −1.60.", "Where an element's atoms differ, their charges by site are: Sr1 +0.68, Sr2 +0.95, Sr3 +0.89, Cu1 −1.68 and Cu2 −1.52.", "The atoms' regions have mean volumes, in Å³, of: Sr 35.2, Ca 34.0 and Cu 40.0.", "The remaining notes are on the crystal's structure and ground state.", "The magnetic order is undecided, since no order with opposed spins was tried. DFT often gives a metal weak moments that the real one lacks, so this one's may not be real."]}, "run_times": {"this_property": ["Our DFT code, r²SCAN single point with Bader charges (12 atoms, 240 k-points, spin-polarised): 6.3 min on 16 vCPUs (AMD EPYC)."]}}